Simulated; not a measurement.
{"formula": "Li4ZnNpO6", "space_group": "C2", "property": "effective masses", "method": {"name": "r²SCAN without spin–orbit coupling or phonons, as the bare bands' conductivity masses, averaged over each edge's carriers at 300 K", "program": "The DFT code and BoltzTraP2 26.3.1"}, "notes": ["A carrier's mass is the harmonic mean over directions.", "The distance to the next band is the least at one k-point, among the states within 0.1 eV of the edge.", "A density-of-states mass is that of one band with both spins which would hold as many carriers.", "The moments are held in their order, which a real crystal may have lost at 300 K. Another order, even of nearly the same energy, can halve or double a heavy mass.", "Values are capped at 50 mₑ. A heavier mass is only rough, and the interpolation's noise can make it far too light.", "In reality an actinide's 5f bands are much changed by spin–orbit coupling and by correlation, which are left out, so the figures for any edge that is made of them are only a rough guide.", "Coordinates of k are in the reciprocal axes of the conventional cell.", "The remaining notes are on the crystal's structure and ground state.", "A partly filled 5f shell has several states in r²SCAN, and a calculation can end in one that is up to 0.1 eV per atom above the lowest, with another gap and another ranking of the magnetic orders.", "The ground state's moments on neptunium are the spins alone, without the orbital moments that spin–orbit coupling brings. The real moments on neptunium, and their order, may be quite different, or they may vanish.", "r²SCAN puts the filled 5f levels of neptunium too high and the empty ones too low, so the real gap may be much wider than r²SCAN's, as it was by 1.5 to 2 eV in our tests of three dioxides.", "With spin–orbit coupling a gap in r²SCAN is usually too narrow, so it needn't be nearer the real one than the gap without.", "r²SCAN can choose the wrong magnetic order, or give one to a crystal that really has none."], "caution": "Some of these results are doubtful; see the notes after them.", "structure": {"cell": {"a": 5.222, "b": 9.153, "c": 5.192, "beta": 108.57}, "sites": [["Li", "2a", 0, 0, 0], ["Li", "2a", 0, 0.309, 0], ["Li", "2a", 0, 0.6806, 0], ["Li", "2b", 0, 0.1633, 0.5], ["Zn", "2b", 0, 0.8278, 0.5], ["Np", "2b", 0, 0.4963, 0.5], ["O", "4c", 0.2456, 0.495, 0.2658], ["O", "4c", 0.2379, 0.6593, 0.7429], ["O", "4c", 0.2441, 0.3361, 0.7427]], "relaxed_in": "r²SCAN", "starting_structure": "a calculated one from the Open Quantum Materials Database"}, "values": {"electron_mass_mₑ": 8.7, "electron_masses_by_direction_mₑ": {"along b": 5.8, "at 2° from the normal to the bc plane": 9.9, "at 2° from c": 14}, "electron_density_of_states_mass_mₑ": 4.9, "effective_density_of_conduction_states_at_300_K_per_cm3": 2.8e+20, "conduction_bottom_at": "zone-boundary point k = (0, 0, 0.5)", "distance_to_the_next_conduction_band_of_its_spin_eV": 0.1, "distance_to_the_conduction_bottom_of_the_other_spin_eV": 0.09, "hole_mass_mₑ": "over 50", "hole_masses_by_direction_mₑ": {"at 9° from the normal to the ab plane": "over 50", "at 9° from a": "over 50", "along b": "over 50"}, "hole_density_of_states_mass_mₑ": 34, "effective_density_of_valence_states_at_300_K_per_cm3": 5e+21, "valence_top_at": "near k = (0.33, 1, −0.05)", "distance_to_the_next_valence_band_of_its_spin_eV": 0.47, "distance_to_the_valence_top_of_the_other_spin_eV": 0.41}, "ground_state": {"method": "r²SCAN", "program": "dft", "energy_above_hull_meV_per_atom": 41, "magnetic_order": "ferromagnetic", "kind_of_order_is_decided_in_this_method": false}, "notes_on_the_results": {"notes": ["The valence band comes within 0.02 eV of its top at the zone-boundary point k = (0, 0, 0.5) too.", "Holes, whose edge lies at a point near k = (0.33, 1, −0.05): 180 mₑ at 9° from the normal to the ab plane, 540 at 9° from a and 610 along b, with a harmonic mean of 340. Their band comes within 0.02 eV of that edge at the zone-boundary point k = (0, 0, 0.5), where the gap counts as direct. Their density-of-states mass, that of one band with both spins which would hold as many carriers as all their valleys do, is 34.2 mₑ. At the edge's own wavevector, the next band of its spin lies 0.56 eV lower. Among the states within 0.1 eV of the edge, that vertical distance falls to about 0.47 eV. The other spin's edge lies about 0.41 eV lower.", "HSE06 puts the valence top near k = (0.5, 0, −0.25), so the holes' masses may differ from these.", "The gap of these bands, 2.16 eV, is well under HSE06's, 3.89, so their edges may be other states than the real ones, or have other shapes.", "The remaining notes are on the crystal's structure and ground state.", "The magnetic order is undecided, since the lowest states are too close to rank with confidence."], "on_the_method": {"known_error": "We have no test on magnets or on bands as narrow as its electrons' and holes', whose masses depend strongly on the functional, and whose real carriers often hop as small polarons."}}, "run_times": {"this_property": ["r²SCAN single point with band energies, 5 runs (12 atoms, 288 k-points, spin-polarised): from 36 s (bands at 150 k-points) to 80 s (bands at 320 k-points) on 16 vCPUs (Intel Xeon), summing to 4.3 min.", "BoltzTraP2, band interpolation and Boltzmann transport (12 atoms, 10 bands, 240 irreducible k-points): 8 s on 4 vCPUs (Intel Xeon).", "Together these used 69 vCPU-minutes."]}}